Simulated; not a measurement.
{"formula": "WO2Cl2", "space_group": "Pmc2_1", "property": "dielectric response", "method": {"name": "r²SCAN perturbation theory for the field, and r²SCAN+rVV10 finite displacements for the vibrations, at 0 K", "program": "dft", "known_error": "In our tests against measurements, in r²SCAN, electronic permittivities under 5, in transition metals' compounds, were typically 10% off (4 crystals), and static ones under 20 were 4% off (85, mostly measured at room temperature)."}, "notes": ["The indices and the reflectance, at normal incidence, hold well below the gap and above the vibrations, and the polarisability is by Clausius and Mossotti's relation. A single permittivity is a mean over directions, and the single index and the reflectance follow from the mean electronic permittivity. The principal indices are listed lowest first, and the birefringence is their spread.", "Tensors have x along a and y in the plane of a and b, and a Born tensor is that of the atom at its site's listed position, with a row for each direction of the field. An element's sites are numbered in the structure's order.", "The listed frequencies are harmonic, at Γ and transverse, with each degenerate set given once. Stability away from Γ wasn't calculated.", "The static permittivity is for a cell that keeps its shape, so it leaves out any part from a piezoelectric strain.", "The values leave out spin–orbit coupling.", "The remaining notes are on the crystal's structure and ground state.", "The gap in r²SCAN+rVV10 is typically 20 to 30% too narrow, by our tests."], "caution": "Some of these results are doubtful; see the notes after them.", "structure": {"cell": {"a": 7.978, "b": 3.865, "c": 7.623}, "sites": [["W", "2a", 0, 0.0554, 0], ["O", "2a", 0, 0.0071, 0.2308], ["O", "2a", 0, 0.4925, 0.483], ["Cl", "4c", 0.2838, 0.0165, 0.4664]], "relaxed_in": "r²SCAN+rVV10", "starting_structure": "a calculated one from the Materials Project"}, "values": {"static_permittivity": 6.48, "electronic_permittivity": 3.5, "ionic_permittivity": 2.98, "refractive_index": 1.87, "principal_refractive_indices": [1.785, 1.884, 1.943], "birefringence": 0.158, "reflectance_below_the_gap": 0.092, "electronic_polarisability_Å3_per_formula_unit": 12.8, "static_permittivity_tensor": [[3.86, 0, 0], [0, 6.66, 0], [0, 0, 8.93]], "electronic_permittivity_tensor": [[3.19, 0, 0], [0, 3.55, 0], [0, 0, 3.78]], "born_charges_e": [{"site": "W", "mean": 6.45, "tensor": [[3.88, 0, 0], [0, 7.37, -0.2], [0, -0.61, 8.1]]}, {"site": "O1", "mean": -2.55, "tensor": [[-0.56, 0, 0], [0, -0.91, 0.28], [0, 0.72, -6.19]]}, {"site": "O2", "mean": -2.36, "tensor": [[-0.54, 0, 0], [0, -5.6, -0.15], [0, -0.5, -0.93]]}, {"site": "Cl", "mean": -0.77, "tensor": [[-1.39, -0.16, 0.14], [-0.12, -0.43, 0.03], [0.1, 0.02, -0.49]]}], "infrared_active_frequencies_cm-1": [61, 118, 125, 128, 131, 133, 146, 220, 271, 292, 314, 332, 341, 379, 380, 380, 404, 710, 780, 798, 1002], "permittivity_that_each_adds": [0.03, 0.05, 0.43, 0.0, 0.15, 0.0, 0.01, 0.0, 0.49, 0.29, 0.0, 0.08, 0.04, 0.22, 0.01, 0.02, 0.0, 0.56, 0.47, 0.1, 0.0], "other_optical_frequencies_cm-1": [51, 72, 129, 336, 365, 371], "highest_polar_longitudinal_frequency_cm-1": 1002}, "ground_state": {"method": "r²SCAN+rVV10", "program": "dft", "energy_above_hull_meV_per_atom": 17, "magnetic_order": "none"}, "notes_on_the_results": {"notes": ["Light that passes straight through the layers has indices of 1.884 and 1.943, which differ by 0.059.", "For a field straight across the layers the static permittivity is 3.86. Of the 2.98 that the ions add to the mean permittivity, 0.56 comes from the vibration at 710 cm⁻¹ (kinetic energy 95% O), 0.49 from that at 271 cm⁻¹ (91% O) and 0.47 from that at 780 cm⁻¹ (95% O). The lowest vibration that adds 0.1 or more is at 125 cm⁻¹ (74% Cl and 22% W), and adds 0.43. The polar vibrations' mean frequency, weighted by what each adds and taken over inverse squares, is 235 cm⁻¹. That leaves out those under 125 cm⁻¹, which together add only 0.08.", "The lowest optical vibration's kinetic energy is 76% Cl, 13% W and 10% O, and the highest one's 97% O.", "The stiffness against its softest strain is too small, or too uncertain, to tell whether the structure is mechanically stable.", "The remaining notes are on the crystal's structure and ground state.", "The crystal lies 17 meV per atom above another structure of this formula, one from our own calculations in space group Cc."]}, "run_times": {"this_property": ["r²SCAN+rVV10 finite-difference Γ-point phonons with their ground state (10 atoms, 72 k-points): 45 s on 16 vCPUs (AMD EPYC).", "r²SCAN DFPT permittivity and Born charges with their ground state (10 atoms, 72 k-points, further k-points of its own for the field's response): 21 s on 16 vCPUs (AMD EPYC).", "Together these used 18 vCPU-minutes."]}}